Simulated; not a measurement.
{"formula": "Ga8As7N", "space_group": "F-43m", "property": "lattice thermal conductivity", "of": {"temperature_K": 300}, "method": {"name": "the phonons' Boltzmann equation with three-phonon, four-phonon and isotope scattering but none by electrons, and wave-like tunnelling between branches, on forces from r²SCAN", "program": "The DFT code, phono3py 4.13 and FourPhonon 1.3, with our own scripts for the force constants", "known_error": "In our test of r²SCAN near 300 K on 44 crystals that are bonded in three dimensions, it lay typically 13% above single crystals' measured values and 50% above polycrystals', and one in ten was off by a factor of 2. None of those was a metal or a magnet, or held hydrogen."}, "notes": ["The conductivity is the ordered model's. Scattering by disorder is left out, so the disordered alloy's may be several times lower, above all where it mixes unlike masses.", "The conductivity is a mean over directions, for the perfect lattice as it is at 0 K, whether or not that survives to this temperature.", "The force constants were fitted to the forces in 54 randomly displaced supercells, without the long-range forces of Born charges, which need a gap.", "In r²SCAN the crystal has no gap, or one of under 0.1 eV. Heat that electrons carry, which is most of a good metal's, is left out, and so is their scattering of phonons. In our test, InAs, InSb and black phosphorus, whose calculated gaps are under 0.1 eV, came within 13% of their measured conductivities. Cu, TiC and θ-TaN came within 15% of the lattice's part in published calculations that have that scattering, but W was 4 times as high. Al was about 2 to 3.5 times as high as published even without it. TiN, HfN, TaC and NbC, which were checked for their high values, were 4 to 9 times as high as published lattice parts.", "The strongest bonds set the cubic forces' share, which says little of a loosely held atom.", "The carriers' medians are weighted by the heat that each mode carries, and that of the free path needn't be the product of the other two. These medians follow whichever modes still carry the heat, so more scattering can raise them.", "Branches are counted from the lowest at each wavevector.", "The phonons' mesh has 343 wavevectors, and a listed mode's share of the heat is that of all its equivalent wavevectors together. The modes nearest Γ also stand for the longer waves that the mesh misses, so their shares, and those of the lowest frequencies, depend on the mesh.", "Tunnelling between branches is in the conductivity, and is left out of the shares of the heat and of the medians. Tunnelling isn't calculated again for any figure in grains, with one isotope or without four-phonon scattering.", "The grains' walls are taken to scatter every phonon.", "The heat capacity and the diffusivity too are the vibrations' alone.", "The supercells' electrons are smeared by 0.2 eV, which weakens any anomaly that comes from the Fermi surface.", "Wavevectors q are in the reciprocal axes of the conventional cell."], "caution": "The crystal's structure or ground state is in some doubt; see the notes after the results.", "structure": {"cell": {"a": 11.057}, "sites": [["Ga", "16e", 0.1259, 0.1259, 0.1259], ["Ga", "16e", 0.6107, 0.6107, 0.6107], ["As", "4a", 0, 0, 0], ["As", "24g", 0.501, 0.25, 0.25], ["N", "4b", 0.5, 0.5, 0.5]], "relaxed_in": "r²SCAN", "starting_structure": "an ordered model of a disordered alloy, made by putting other elements into a structure from the Materials Project or the Crystallography Open Database and relaxing it with the learned potential PET-OMat"}, "values": {"conductivity_W_per_m_K": 18, "isotopically_pure_conductivity_W_per_m_K": 18, "conductivity_in_100_nm_grains_W_per_m_K": 8.1, "lattice_thermal_diffusivity_mm2_per_s": 10, "isochoric_heat_capacity_MJ_per_m3_K": 1.8, "heat_carriers": {"median_free_path_nm": 140, "median_speed_km_per_s": 2.5, "median_lifetime_ps": 61, "percent_of_heat_capacity_that_carries_half_the_heat": 1.5}, "frequency_below_which_heat_is_carried_cm-1": {"50%": 54, "90%": 102}, "percent_of_heat_by_frequency_cm-1": {"0 to 20": 6, "20 to 40": 11, "40 to 60": 39, "60 to 80": 26, "80 to 100": 7, "100 to 120": 5, "120 to 140": 1, "over 140": 5}, "percent_of_heat_by_branch": {"1": 29, "2": 19, "3": 23, "4": 5, "5": 2, "6": 2, "7 to 48": 21}, "modes_that_carry_the_most_heat": [{"branch": 3, "at": "q = (2/7, 0, 0)", "equivalent_wavevectors": 6, "frequency_cm-1": 41, "speed_km_per_s": 4.7, "lifetime_ps": 160, "percent_of_heat": 7.2}, {"branch": 3, "at": "q = (1/7, 1/7, 1/7)", "equivalent_wavevectors": 8, "frequency_cm-1": 40, "speed_km_per_s": 5.3, "lifetime_ps": 81, "percent_of_heat": 6.5}, {"branch": 1, "at": "q = (2/7, 2/7, 0)", "equivalent_wavevectors": 12, "frequency_cm-1": 29, "speed_km_per_s": 2.3, "lifetime_ps": 260, "percent_of_heat": 4.6}, {"branch": 1, "at": "q = (3/7, 1/7, 1/7)", "equivalent_wavevectors": 24, "frequency_cm-1": 40, "speed_km_per_s": 2.9, "lifetime_ps": 84, "percent_of_heat": 4.4}, {"branch": 3, "at": "q = (2/7, 2/7, 0)", "equivalent_wavevectors": 12, "frequency_cm-1": 61, "speed_km_per_s": 4.5, "lifetime_ps": 55, "percent_of_heat": 3.8}, {"branch": 1, "at": "q = (5/7, 3/7, 1/7)", "equivalent_wavevectors": 48, "frequency_cm-1": 59, "speed_km_per_s": 1.9, "lifetime_ps": 71, "percent_of_heat": 2.9}, {"branch": 2, "at": "q = (1/7, 1/7, 1/7)", "equivalent_wavevectors": 8, "frequency_cm-1": 20, "speed_km_per_s": 2.5, "lifetime_ps": 150, "percent_of_heat": 2.8}, {"branch": 1, "at": "q = (1/7, 1/7, 1/7)", "equivalent_wavevectors": 8, "frequency_cm-1": 20, "speed_km_per_s": 2.5, "lifetime_ps": 150, "percent_of_heat": 2.8}], "heat_capacity_weighted_anharmonic_linewidth_percent_of_frequency": 0.77, "cubic_forces_at_classical_thermal_displacements_percent_of_harmonic": 16, "four_phonon_percent_of_heat_carrying_phonons_scattering": 8, "tunnelling_percent_of_conductivity": 2}, "ground_state": {"method": "r²SCAN", "program": "dft", "energy_above_hull_meV_per_atom": 135, "magnetic_order": "none"}, "notes_on_the_results": {"notes": ["The conductivity would be 9% higher without four-phonon scattering, and 1% lower in the relaxation-time approximation.", "Our own correction for the longest sound waves, which phono3py's mesh samples poorly, gives 12% of the conductivity.", "A separate calculation of its harmonic spectrum, by frozen waves, found no imaginary mode at its own wavevectors.", "The remaining notes are on the crystal's structure and ground state.", "The ground state's bands, in r²SCAN, touch or overlap only slightly, and that functional can close a real gap."]}, "run_times": {"this_property": ["Drawing of randomly displaced supercells: 2 s on 4 vCPUs (AMD EPYC).", "r²SCAN single point, 58 runs: from 33 s (64 atoms, 16 k-points) to 2.9 min (80 atoms, 36 k-points) on 16 vCPUs (AMD EPYC), summing to 57 min.", "phono3py and FourPhonon, phonon Boltzmann transport with three-phonon scattering and randomly sampled four-phonon processes, after a fit of force constants to given forces (16 atoms, 343 three-phonon q-points): 42 s on 16 vCPUs (AMD EPYC).", "Together these used 15 vCPU-hours."]}}